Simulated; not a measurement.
{"formula": "Sr4Au5Ge3", "space_group": "Cm", "property": "Mössbauer parameters", "of": {"nucleus": "197Au"}, "method": {"name": "r²SCAN", "program": "dft", "known_error": "Those of linear gold(I) were 11 to 38% too small, and those of square-planar gold(III) up to 1.9 mm/s off, most of all where the measured one is near zero."}, "notes": ["Spin–orbit coupling is left out, which can move the gradients at and beside Au. In our tests it moved some heavy elements' by next to nothing, and Bi's in Bi₂Se₃ by over half.", "Where the asymmetry is near 1, the signs and Vzz's axis say little.", "The line was fitted to shifts from −1.47 to +2.45 mm/s, so one outside that range may be further off."], "structure": {"cell": {"a": 11.112, "b": 4.656, "c": 11.078, "beta": 92.21}, "sites": [["Sr", "2a", 0, 0, 0], ["Sr", "2a", 0.1992, 0, 0.2916], ["Sr", "2a", 0.4849, 0, 0.5059], ["Sr", "2a", 0.701, 0, 0.7837], ["Au", "2a", 0.1954, 0, 0.5867], ["Au", "2a", 0.2877, 0, 0.994], ["Au", "2a", 0.4995, 0, 0.2097], ["Au", "2a", 0.7839, 0, 0.4807], ["Au", "2a", 0.9791, 0, 0.7172], ["Ge", "2a", 0.4054, 0, 0.7901], ["Ge", "2a", 0.7201, 0, 0.0939], ["Ge", "2a", 0.8994, 0, 0.2701]], "relaxed_in": "r²SCAN", "starting_structure": "a guess, made by putting other elements into another crystal's structure, and relaxing or resizing it with learned potentials"}, "values": {"sites": {"Au1": {"isomer_shift_mm_per_s": null, "quadrupole_splitting_mm_per_s": 1.54, "Vzz_1e21_V_per_m2": 13.0, "asymmetry": 0.88, "Vzz_axis": "along c"}, "Au2": {"isomer_shift_mm_per_s": null, "quadrupole_splitting_mm_per_s": 4.07, "Vzz_1e21_V_per_m2": 38.4, "asymmetry": 0.02, "Vzz_axis": "at 87° to its shortest bond (to Ge)"}, "Au3": {"isomer_shift_mm_per_s": null, "quadrupole_splitting_mm_per_s": 4.71, "Vzz_1e21_V_per_m2": 43.9, "asymmetry": 0.26, "Vzz_axis": "at 89° to its shortest bond (to Ge)"}, "Au4": {"isomer_shift_mm_per_s": null, "quadrupole_splitting_mm_per_s": -3.86, "Vzz_1e21_V_per_m2": -32.6, "asymmetry": 0.87, "Vzz_axis": "towards a neighbouring Ge"}, "Au5": {"isomer_shift_mm_per_s": null, "quadrupole_splitting_mm_per_s": -4.08, "Vzz_1e21_V_per_m2": -35.3, "asymmetry": 0.75, "Vzz_axis": "along b"}}}, "ground_state": {"method": "r²SCAN", "program": "dft", "energy_above_hull_meV_per_atom": 5, "magnetic_order": "none"}, "notes_on_the_results": {"notes": ["The parameters are for atoms at rest. Velocities are for the γ ray of 77.3 keV. The splitting has the sign of eQVzz, for the ground level's tabulated quadrupole moment Q of +547 mb (Stone, IAEA, INDC(NDS)-0833, 2021). A site's number counts its element's sites in the structure's order.", "At Au1 the isomer shift comes out as +4.75 mm/s.", "At Au2 the isomer shift comes out as +4.04 mm/s.", "At Au3 the isomer shift comes out as +4.04 mm/s.", "At Au4 the isomer shift comes out as +5.02 mm/s.", "At Au5 the isomer shift comes out as +4.38 mm/s.", "By Löwdin's projections in the DFT code, Au2's d orbitals hold 9.62 electrons, and dxy + dx²−y² − (dxz + dyz)/2 − dz² is −0.05, with z along the axis of Vzz; Au3's d orbitals hold 9.63 electrons, and dxy + dx²−y² − (dxz + dyz)/2 − dz² is −0.05, with z along the axis of Vzz; Au5's d orbitals hold 9.65 electrons, and dxy + dx²−y² − (dxz + dyz)/2 − dz² is +0.06, with z along the axis of Vzz. These counts move charge from anions to cations, so they compare only between sites with like neighbours, and to about 0.03 electron. A positive imbalance makes Vzz more positive, but uneven p orbitals, which aren't counted, often outweigh it.", "The isomer shift is against a source in Pt, from the density at the nucleus by a straight line that is fitted to the measured shifts of 12 sites. It misses those by nearly a fifth of their range, so the shift isn't given as a value."]}, "run_times": {"this_property": ["r²SCAN single point with electric field gradients (12 atoms, 648 k-points): 62 s on 16 vCPUs (Intel Xeon).", "r²SCAN single point with electric field gradients on a coarser k-mesh as a check (12 atoms, 384 k-points): 96 s on 4 vCPUs (Intel Xeon).", "r²SCAN single point (12 atoms, 384 k-points): 37 s on 16 vCPUs (AMD EPYC).", "Together these used 33 vCPU-minutes."]}}